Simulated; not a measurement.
{"formula": "CaMgRu2Ge2", "space_group": "P4mm", "property": "electric field gradients and quadrupole couplings", "method": {"name": "r²SCAN", "program": "dft", "known_error": "In our tests on 74 crystals, 83 quadrupole couplings of various elements lay typically 10% from the measured ones, and within 25% four times in five, though small ones can be far off."}, "notes": ["The gradients are for atoms at rest. Vzz is the tensor's principal value of largest size. A coupling is the size of eQVzz/h, for the isotope's tabulated quadrupole moment Q (Stone, IAEA, INDC(NDS)-0833, 2021). A site's number counts its element's sites in the structure's order."], "caution": "Some of these results are doubtful; see the notes after them.", "structure": {"cell": {"a": 4.251, "c": 6.291}, "sites": [["Ca", "1a", 0, 0, 0], ["Mg", "1b", 0.5, 0.5, 0.3657], ["Ru", "2c", 0.5, 0, 0.6644], ["Ge", "1a", 0, 0, 0.4765], ["Ge", "1b", 0.5, 0.5, 0.8763]], "relaxed_in": "r²SCAN", "starting_structure": "a calculated one from the Open Quantum Materials Database"}, "values": {"sites": {"Ca": {"Vzz_1e21_V_per_m2": -2.09, "asymmetry": 0.0, "isotope": "43Ca", "quadrupole_coupling_size_MHz": 2.06, "highest_NQR_line_MHz": 0.441}, "Mg": {"Vzz_1e21_V_per_m2": -0.95, "asymmetry": 0.0, "Vzz_axis": "along c (towards a neighbouring Ge)", "isotope": "25Mg", "quadrupole_coupling_size_MHz": 4.55, "highest_NQR_line_MHz": 1.37}, "Ru": {"Vzz_1e21_V_per_m2": 6.93, "asymmetry": 0.39, "isotope": "101Ru", "quadrupole_coupling_size_MHz": 77.1, "highest_NQR_line_MHz": 22.5}, "Ge1": {"Vzz_1e21_V_per_m2": 0.8, "asymmetry": 0.0, "isotope": "73Ge", "quadrupole_coupling_size_MHz": 3.78, "highest_NQR_line_MHz": 0.629}, "Ge2": {"Vzz_1e21_V_per_m2": 2.07, "asymmetry": 0.0, "isotope": "73Ge", "quadrupole_coupling_size_MHz": 9.79, "highest_NQR_line_MHz": 1.63}}}, "ground_state": {"method": "r²SCAN", "program": "dft", "energy_above_hull_meV_per_atom": 16, "magnetic_order": "none"}, "notes_on_the_results": {"notes": ["At Ca, Ru, Ge1 and Ge2, a coarser mesh of k-points may change the gradient by up to a quarter, or by 0.04 × 10²¹ V/m² where it is small."]}, "run_times": {"this_property": ["r²SCAN single point with electric field gradients (6 atoms, 3,528 k-points): 15 s on 16 vCPUs (AMD EPYC).", "r²SCAN single point with electric field gradients (6 atoms, 1,620 k-points): 30 s on 4 vCPUs (AMD EPYC).", "Together these used 6.0 vCPU-minutes."]}}